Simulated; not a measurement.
{"formula": "InTaO4", "space_group": "P2/c", "property": "point defect", "of": {"defect": "Cr on Ta's site"}, "method": {"name": "HSE06 supercell at one k-point, with the atoms held where r²SCAN left them after a search in PBEsol, and corrected for its size", "program": "VASP 6.6.1, with our DFT code for the band gap and the permittivities, and pydefect 0.10.1 for the correction", "known_error": "Twelve levels of V to Ni in five semiconductors, none an oxide or halide, lay 0.2 eV too near the valence band on average and up to 0.75."}, "notes": ["Charges from +2 to −3 were calculated, in a supercell of 96 atoms whose images lie 11.3 Å apart. There, at one mean-value k-point, away from Γ, VASP relaxed 30 defect structures with PBEsol, and then, with r²SCAN, the best at each charge that the defect held. A relaxation stops, often at its first step in the second functional, once it is predicted to gain under 4 meV more in the first or 8 meV in the second, and that gain is counted. One that runs out of steps may have up to 50 meV left. The size correction (after Kumagai and Oba) uses a static permittivity of 15 to 21 by axis.", "Only the nearest neighbours are listed, so longer bonds may be left out.", "In such a compound of Ta, HSE06's gap may be too wide as well as too narrow, and the levels' depths err with it.", "The remaining notes are on the crystal's structure and ground state.", "In a wide-gap oxide of Ti, V, Nb, Ta, Mo or W, the gap in r²SCAN is typically 0 to 15% below the measured edge of absorption, by our tests."], "caution": "Some of these results are doubtful; see the notes after them.", "structure": {"cell": {"a": 4.842, "b": 5.799, "c": 5.168, "beta": 91.31}, "sites": [["In", "2e", 0, 0.1771, 0.25], ["Ta", "2f", 0.5, 0.6732, 0.25], ["O", "4g", 0.2404, 0.1202, 0.5993], ["O", "4g", 0.2856, 0.397, 0.0633]], "relaxed_in": "r²SCAN", "starting_structure": "a measured one from the Crystallography Open Database"}, "values": {"host_band_gap_eV": 5.3, "stable_charges": null, "transition_levels": [{"charges": "+2/+1", "above_valence_band_eV": null, "below_conduction_band_eV": null}, {"charges": "+1/0", "above_valence_band_eV": 1.33, "below_conduction_band_eV": 3.97}, {"charges": "0/-1", "above_valence_band_eV": 1.75, "below_conduction_band_eV": 3.55}, {"charges": "-1/-2", "above_valence_band_eV": 2.78, "below_conduction_band_eV": 2.52}]}, "ground_state": {"method": "r²SCAN", "program": "our DFT code", "energy_above_hull_meV_per_atom": 0, "magnetic_order": "none"}, "notes_on_the_results": {"notes": ["VASP then ran HSE06 on five of the defect's structures and on the perfect cell, with the atoms held. Those are the states that were stable in r²SCAN or might become so, and the hybrid hasn't tested any other charge. The valence-band top is the perfect cell's highest level, moved by r²SCAN's step from its k-point to the true top, and the gap of 5.3 eV is HSE06's by our DFT code. These values leave out spin–orbit coupling, which hardly changes the ground state's gap.", "The study in r²SCAN has these doubts. At a charge of +2, but for the move of the valence-band top to HSE06's, holes are bound hardly more deeply than in the perfect crystal, if at all, and may lie on the host. So that charge isn't counted. Whether a charge more positive than +1 is stable isn't known, since that turns on an energy that this method can't give. The hybrid ran only on its structures, so a level beside a charge of +2 isn't settled here either.", "As the Fermi level rises through the gap, the defect's charge seems to go from +2 to +1, then 0, then −1, then −2. (+2/+1) isn't settled, and came out 0.33 eV above the valence-band top and 4.97 eV below the conduction-band bottom. (+1/0) lies 1.33 eV above the valence-band top and 3.97 eV below the conduction-band bottom. (0/−1) lies 1.75 eV above the valence-band top and 3.55 eV below the conduction-band bottom. (−1/−2) lies 2.78 eV above the valence-band top and 2.52 eV below the conduction-band bottom.", "Counting from the valence-band top, the study from r²SCAN's energies, in the same gap, has (+2/+1) at 0.53 eV; (+1/0) at 1.91 eV; (0/−1) at 2.32 eV; (−1/−2) at 3.19 eV. Not all of that study's levels are settled.", "At a charge of +1, it has 6 O at 1.68 to 2.09 Å, where Ta had 6 O at 1.89 to 2.13 Å. At a charge of 0, with one unpaired electron and 80% of the atoms' spin on one Cr, it has 6 O at 1.75 to 2.09 Å, where Ta had 6 O at 1.89 to 2.13 Å. At a charge of +2, with one unpaired electron and 77% of the atoms' spin on two O, it has 6 O at 1.65 to 2.11 Å, where Ta had 6 O at 1.89 to 2.13 Å. At a charge of −1, with two unpaired electrons and 91% of the atoms' spin on one Cr, it has 6 O at 1.82 to 2.05 Å, where Ta had 6 O at 1.89 to 2.13 Å. At a charge of −2, with three unpaired electrons and 97% of the atoms' spin on one Cr, it has 6 O at 1.94 to 2.08 Å, where Ta had 6 O at 1.89 to 2.13 Å.", "At a charge of +1, HSE06 leaves a force of 1.2 eV/Å, net of any in the perfect cell, on an atom, so that state might gain up to some tenths of an eV by relaxing.", "At a charge of −1 at least one starting structure didn't settle, or rearranged the whole cell, and is left out. Where Cr has a partly filled d or f shell, its levels are less sure, since its structures and spins are r²SCAN's, and a hybrid too can misplace such a shell."]}, "run_times": {"this_property": ["Our DFT code, r²SCAN single point (12 atoms, 72 k-points): 6 s on 4 vCPUs (AMD EPYC 9R45).", "Our DFT code, HSE06 single point with band energies (12 atoms, 36 k-points, bands at 8 k-points): 49 s on 16 vCPUs (AMD EPYC).", "Our DFT code, r²SCAN single point with band energies (12 atoms, 128 k-points, bands at 4 k-points): 11 s on 4 vCPUs (AMD EPYC).", "Our DFT code, r²SCAN DFPT Γ-point phonons, permittivity and Born charges with their ground state (12 atoms, 72 k-points, further k-points of its own for the field's response): 18 s on 16 vCPUs (AMD EPYC).", "pydefect, finite-size charge corrections, 31 runs: 2 to 3 s each on 4 vCPUs (AMD EPYC), summing to 71 s.", "Its runs, timed or not, include those on the perfect crystal, and the semilocal search for the defect's structures."]}}